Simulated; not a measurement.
{"formula": "CdInPSe", "space_group": "R3m", "property": "point defect", "of": {"defect": "Cr on In's site"}, "method": {"name": "HSE06 supercell at one k-point, with the atoms held where r²SCAN+rVV10 left them after a search in PBEsol, and corrected for its size", "program": "VASP 6.6.1, with our DFT code for the band gap and the permittivities, and pydefect 0.10.1 for the correction", "known_error": "Twelve levels of V to Ni in five semiconductors, none an oxide or halide, lay 0.2 eV too near the valence band on average and up to 0.75."}, "notes": ["Charges from +3 to −3 were calculated, in a supercell of 48 atoms whose images lie 11.2 Å apart. There, at one mean-value k-point, away from Γ, VASP relaxed 40 defect structures with PBEsol, and then, with r²SCAN+rVV10, the best at each charge that the defect held. A relaxation stops, often at its first step in the second functional, once it is predicted to gain under 4 meV more in the first or 8 meV in the second, and that gain is counted. One that runs out of steps may have up to 50 meV left. The size correction (after Kumagai and Oba) uses a static permittivity of 11.3 to 11.4 by axis.", "VASP then ran HSE06 on five of the defect's structures and on the perfect cell, with the atoms held. Those are the states that were stable in r²SCAN or might become so, with any other spin that lay lowest in PBEsol but that neither of the two could hold, and the hybrid hasn't tested any other charge. The valence-band top is the perfect cell's highest level, moved by r²SCAN's step from its k-point to the true top, and the gap of 1.4 eV is HSE06's by our DFT code.", "Only the nearest neighbours are listed, so longer bonds may be left out."], "caution": "Some of these results are doubtful; see the notes after them.", "values": {"host_band_gap_eV": 1.36, "stable_charges": [1, 0, -1], "transition_levels": [{"charges": "+1/0", "above_valence_band_eV": 0.17, "below_conduction_band_eV": 1.19}, {"charges": "0/-1", "above_valence_band_eV": 1.04, "below_conduction_band_eV": 0.32}]}, "structure": {"cell": {"a": 4.211, "c": 20.953}, "sites": [["Cd", "3a", 0, 0, 0], ["In", "3a", 0, 0, 0.4903], ["P", "3a", 0, 0, 0.1207], ["Se", "3a", 0, 0, 0.6165]], "relaxed_in": "r²SCAN+rVV10", "starting_structure": "a calculated one, made by putting other elements into a structure from the Materials Project or the Crystallography Open Database and relaxing it with the learned potential PET-OMat"}, "ground_state": {"method": "r²SCAN+rVV10", "program": "our DFT code", "energy_above_hull_meV_per_atom": 18, "magnetic_order": "none"}, "notes_on_the_results": {"notes": ["As the Fermi level rises through the gap, the defect's charge goes from +1 to 0, then −1. (+1/0) lies 0.17 eV above the valence-band top and 1.19 eV below the conduction-band bottom. (0/−1) lies 1.04 eV above the valence-band top and 0.32 eV below the conduction-band bottom.", "Counting from the valence-band top, the study from r²SCAN+rVV10's energies, in the same gap, has (+1/0) at 0.41 eV; (0/−1) at 1.27 eV.", "At a charge of +1, with two unpaired electrons and 80% of the atoms' spin on one Cr, it has 3 P at 2.34 Å and 1 Se at 2.37 Å, where In had 3 P at 2.55 Å and 1 Se at 2.64 Å. At a charge of 0, with three unpaired electrons and 87% of the atoms' spin on one Cr, it has 3 P at 2.37 Å and 1 Se at 2.43 Å, where In had 3 P at 2.55 Å and 1 Se at 2.64 Å. At a charge of −1, with four unpaired electrons and 91% of the atoms' spin on one Cr, it has 3 P at 2.41 Å and 1 Se at 2.51 Å, where In had 3 P at 2.55 Å and 1 Se at 2.64 Å.", "In HSE06 some of the charge is in a band at a charge of +3 and −3, so those are left out.", "At a charge of +1 at least one starting structure didn't settle, or rearranged the whole cell, and is left out. Where Cr has a partly filled d or f shell, its levels are less sure, since its structures and spins come from semilocal functionals, and a hybrid too can misplace such a shell.", "The remaining notes are on the crystal's structure and ground state.", "At its size, the gap in r²SCAN+rVV10 is typically 20 to 40% too narrow, by our tests, and can be under half the real one."]}, "run_times": {"this_property": ["Our DFT code, r²SCAN single point, 2 runs (4 atoms): 6 s (108 k-points) and 8 s (392 k-points) on 4 vCPUs (AMD EPYC).", "Our DFT code, r²SCAN single point with band energies, 5 runs (4 atoms): from 7 s (242 k-points, bands at 12 k-points) to 17 s (242 k-points, bands at 150 k-points) on 4 vCPUs (AMD EPYC), summing to 50 s.", "Our DFT code, HSE06 single point with band energies (4 atoms, 196 k-points, bands at 1 k-point): 36 s on 16 vCPUs (AMD EPYC).", "Our DFT code, r²SCAN DFPT Γ-point phonons, permittivity and Born charges with their ground state (4 atoms, 242 k-points, 1,323-point k-mesh for the density and further k-points of its own for the field's response): 41 s on 16 vCPUs (AMD EPYC).", "pydefect, finite-size charge corrections, 48 runs: 2 to 3 s each on 4 vCPUs, summing to 1.7 min.", "Its runs, timed or not, include those on the perfect crystal, and the semilocal search for the defect's structures."]}}